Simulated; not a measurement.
{"formula": "BaMg2MnTe4", "space_group": "Cmcm", "property": "altermagnetism and spin splitting", "method": {"name": "r²SCAN+rVV10", "program": "dft", "known_error": "Its classing of a given order agreed with a second analysis for all 137 antiferromagnets in our tests, so it is as sure as the calculated order and structure."}, "notes": ["The values leave out spin–orbit coupling.", "The remaining notes are on the crystal's structure and ground state.", "Without a U, the gap in r²SCAN+rVV10 of a compound with moments on an open d shell can be several times too narrow.", "With spin–orbit coupling a gap in r²SCAN+rVV10 is usually too narrow, so it needn't be nearer the real one than the gap without.", "r²SCAN+rVV10 can choose the wrong magnetic order, or give one to a crystal that really has none."], "caution": "The crystal's structure or ground state is in some doubt; see the notes after the results.", "values": {"is_altermagnet": false, "largest_spin_moment_within_a_sphere_μB": 4.19}, "structure": {"cell": {"a": 4.391, "b": 14.716, "c": 15.011}, "sites": [["Ba", "4c", 0, 0.1247, 0.25], ["Mg", "8f", 0, 0.3755, 0.055], ["Mn", "4c", 0, 0.8434, 0.25], ["Te", "4a", 0, 0, 0], ["Te", "4c", 0, 0.446, 0.25], ["Te", "8f", 0, 0.262, 0.6071]], "relaxed_in": "r²SCAN+rVV10", "starting_structure": "a calculated one from the Alexandria database"}, "ground_state": {"method": "r²SCAN+rVV10", "program": "dft", "energy_above_hull_meV_per_atom": 84, "magnetic_order": "antiferromagnetic"}, "notes_on_the_results": {"notes": ["In the calculated order, spins are opposed in all of the Mn–Mn pairs at 4.39 Å. The real crystal's pattern can be another.", "It isn't an altermagnet, since a translation takes one spin's atoms to the other's, which makes the two spins' bands the same at every k-point. None of the orders that were searched is one.", "The remaining notes are on the crystal's structure and ground state.", "The ground state's band edges weren't searched for again with spin–orbit coupling, so its gap with that may be too wide."]}}